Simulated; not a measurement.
{"formula": "GeSeBr2", "space_group": "Pnna", "property": "refractive index and optical absorption", "method": {"name": "r²SCAN+rVV10 by independent particles, moved to HSE06's gap, without excitons, local fields, phonons or spin–orbit coupling", "program": "dft", "known_error": "In our tests on 54 crystals with direct gaps over 1.2 eV, it missed the refractive index measured below the gap by 3% on average, while Abbe numbers were about a quarter too high, and absorption near the edge was often only half the measured."}, "notes": ["Local fields would lower the index and the absorption most for light polarised perpendicular to its chains.", "The onsets share the error of HSE06's gap. In our tests on 150 semiconductors to which it gave 1 to 4 eV, HSE06 missed the measured gap by 0.3 eV on average, and was up to about 1 eV too narrow in ionic ones.", "Coordinates of k are in the reciprocal axes of the conventional cell.", "The remaining notes are on the crystal's structure and ground state.", "The gap of a halide in r²SCAN+rVV10 is typically 25 to 35% too narrow, by our tests."], "values": {"refractive_index_at_long_wavelengths": 2.09, "electronic_permittivity": 4.37, "refractive_index_at_589_nm": 2.18, "refractive_index_at_589_nm_by_polarisation": {"along a": 2.21, "along b": 2.19, "along c": 2.14}, "birefringence_at_long_wavelengths": 0.059, "birefringence_at_589_nm": 0.068, "abbe_number": 15, "onset_of_direct_absorption_at_1_per_μm_eV": 3.22, "onset_above_band_gap_eV": 0.24, "onset_of_direct_absorption_at_10_per_μm_eV": 3.52, "direct_absorption_at_589_nm_per_μm": 0, "efficiency_of_an_ideal_solar_cell_0.5_μm_thick_by_direct_absorption_percent": 2.5}, "structure": {"cell": {"a": 5.826, "b": 5.433, "c": 15.861}, "sites": [["Ge", "4c", 0.25, 0, 0.1736], ["Se", "4d", -0.0069, 0.25, 0.25], ["Br", "8e", 0.0101, 0.7281, 0.4111]], "relaxed_in": "r²SCAN+rVV10", "starting_structure": "a calculated one from the Alexandria database"}, "ground_state": {"method": "r²SCAN+rVV10", "program": "dft", "energy_above_hull_meV_per_atom": 12, "magnetic_order": "none"}, "notes_on_the_results": {"notes": ["Every transition is moved up by 0.74 eV, which makes the least direct gap 3.04 eV, as in HSE06. The band gap in HSE06 is 2.98 eV, and without phonons nothing is absorbed between the two.", "The transition across r²SCAN+rVV10's least direct gap, at the zone-boundary point k = (0.5, 0.5, 0.5), is forbidden or nearly so: its Kane energy 2|p|²/m is under 0.01 eV. The first transition at that point whose mean Kane energy is 1 eV or more lies 1.14 eV higher.", "Some polarisation reaches 1 per μm at 3.18 eV, and at 3.35 eV all of them do, a spread of 0.16 eV. By axis, it is first reached at 3.35 eV along a, 3.18 eV along b and 3.30 eV along c.", "Up to 10 eV, the mean ε₂, smoothed by 0.1 eV, has peaks of 1.5 at 3.7 eV, 3.1 at 4.7 eV and 8.2 at 6.8 eV.", "Sunlight (AM1.5G) offers 2.0 mA/cm² above the band gap of 2.98 eV, of which a film 500 nm thick on a mirror, with no reflection at its front, absorbs 1.0 by direct transitions. With only the radiative loss of a perfect absorber with that gap, a film's efficiency would be 2.5%."]}, "run_times": {"this_property": ["HSE06 single point with band energies (16 atoms, 18 k-points, bands at 7 k-points): 19 s on 16 vCPUs (AMD EPYC).", "r²SCAN+rVV10 single point with independent-particle optics (16 atoms, 40 k-points, 20-point k-mesh for the optics, 176 bands, k·p interpolation between the k-points): 4.5 min on 4 vCPUs (Intel Xeon).", "r²SCAN+rVV10 single point with independent-particle optics (16 atoms, 40 k-points, 1 k-point for the optics, 31 empty bands): 39 s on 4 vCPUs (AMD EPYC).", "Together these used 26 vCPU-minutes."]}}